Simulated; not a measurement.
{"formula": "NiRh2Sn4", "space_group": "C2/m", "property": "Mössbauer parameters", "of": {"nucleus": "119Sn"}, "method": {"name": "r²SCAN", "program": "dft", "known_error": "In our tests its isomer shifts missed 27 measured ones by 0.12 mm/s on average, and its splittings were typically a quarter off, and too large for tin(II)."}, "notes": ["The parameters are for atoms at rest. Velocities are for the γ ray of 23.87 keV. The splitting has the sign of eQVzz, for the excited level's tabulated quadrupole moment Q of −132 mb (Stone, IAEA, INDC(NDS)-0833, 2021). A site's number counts its element's sites in the structure's order.", "The isomer shift is against CaSnO₃ or SnO₂, from the density at the nucleus by a straight line that is fitted to the measured shifts of 27 sites. How well it ranks similar crystals hasn't been tested.", "Spin–orbit coupling is left out, which can move the gradients at and beside Sn. In our tests it moved some heavy elements' by next to nothing, and Bi's in Bi₂Se₃ by over half.", "Where the asymmetry is near 1, the signs and Vzz's axis say little."], "structure": {"cell": {"a": 13.196, "b": 3.591, "c": 6.486, "beta": 117.8}, "sites": [["Ni", "2a", 0, 0, 0], ["Rh", "4i", 0.2469, 0, 0.2927], ["Sn", "4i", 0.0982, 0, 0.4561], ["Sn", "4i", 0.3642, 0, 0.0422]], "relaxed_in": "r²SCAN", "starting_structure": "a calculated one from the Alexandria database"}, "values": {"sites": {"Sn1": {"isomer_shift_mm_per_s": 2.01, "quadrupole_splitting_mm_per_s": -1.11, "Vzz_1e21_V_per_m2": 11.8, "asymmetry": 0.93, "Vzz_axis": "along b"}, "Sn2": {"isomer_shift_mm_per_s": 1.95, "quadrupole_splitting_mm_per_s": -0.83, "Vzz_1e21_V_per_m2": 9.26, "asymmetry": 0.74, "Vzz_axis": "at 71° to its shortest bond (to Ni)"}}, "mean_isomer_shift_mm_per_s": 1.98}, "ground_state": {"method": "r²SCAN", "program": "dft", "energy_above_hull_meV_per_atom": 93, "magnetic_order": "none"}, "notes_on_the_results": {"notes": ["By Löwdin's projections, Sn1's valence shell holds 1.46 s and 2.54 p electrons, of which the p orbital along the axis of Vzz holds 0.76 electrons, and the two across it 0.89 each on average; Sn2's valence shell holds 1.48 s and 2.54 p electrons, of which the p orbital along the axis of Vzz holds 0.78 electrons, and the two across it 0.88 each on average. These counts move charge from anions to cations, so they compare only between sites with like neighbours, and to about 0.03 electron. In our tests an imbalance of under 0.2 electron followed the gradient poorly. In a few test crystals an s electron was worth about +3.6 mm/s of shift, and a p electron −0.4."]}, "run_times": {"this_property": ["r²SCAN single point with electric field gradients, 2 runs (7 atoms): 25 s (1,500 k-points) and 86 s (3,072 k-points) on 16 vCPUs (Intel Xeon).", "r²SCAN single point (7 atoms, 768 k-points): 29 s on 16 vCPUs (Intel Xeon).", "Together these used 37 vCPU-minutes."]}}